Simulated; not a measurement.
{"formula": "Na2Ti3O7", "space_group": "P2_1/m", "property": "spin–orbit splittings at the band edges", "method": {"name": "r²SCAN with spin–orbit coupling", "program": "dft", "known_error": "In our tests on 11 semiconductors with no atom heavier than tellurium, r²SCAN's split-off energies were typically 5% under the measured ones (in Carrier and Wei, arXiv:cond-mat/0403409), while its gaps are usually too narrow, and its spin splittings have had only one test against measurement (Sakano et al., arXiv:1205.3005)."}, "notes": ["The bands, and so the gap, were made self-consistent with spin–orbit coupling, with no atom moved.", "The crystal has an inversion, which with time reversal keeps every level twofold, so no band's spins are split.", "Coordinates of k are in the reciprocal axes of the conventional cell.", "The remaining notes are on the crystal's structure and ground state.", "In a wide-gap oxide of Ti, V, Nb, Ta, Mo or W, the gap in r²SCAN is typically 0 to 15% below the measured edge of absorption, by our tests."], "structure": {"cell": {"a": 8.553, "b": 3.785, "c": 9.135, "beta": 101.77}, "sites": [["Na", "2e", -0.001, 0.25, 0.1583], ["Na", "2e", 0.1818, 0.25, 0.5872], ["Ti", "2e", 0.5309, 0.25, 0.28], ["Ti", "2e", 0.6474, 0.25, 0.9851], ["Ti", "2e", 0.7496, 0.25, 0.676], ["O", "2e", 0.3034, 0.25, 0.3169], ["O", "2e", 0.415, 0.25, 0.0436], ["O", "2e", 0.5152, 0.25, 0.7534], ["O", "2e", 0.6497, 0.25, 0.4625], ["O", "2e", 0.7188, 0.25, 0.1878], ["O", "2e", 0.8255, 0.25, 0.909], ["O", "2e", 0.9446, 0.25, 0.6536]], "relaxed_in": "r²SCAN", "starting_structure": "a measured one from the Crystallography Open Database"}, "values": {"r²SCAN_gap_without_the_coupling_eV": 3.57, "r²SCAN_gap_with_the_coupling_eV": 3.57, "valence_top_at": "near k = (0, 0.04, 0)", "conduction_bottom_at": "zone-boundary point k = (0, 0, 0.5)", "valence_spin_splitting_meV": 0, "valence_spin_splitting_coefficient_α_eV_Å": 0, "conduction_spin_splitting_meV": 0, "conduction_spin_splitting_coefficient_α_eV_Å": 0}, "measured": ["Measured: optical gap 3.7 eV (pristine, undoped, UV-vis diffuse reflectance)."], "ground_state": {"method": "r²SCAN", "program": "dft", "energy_above_hull_meV_per_atom": 8, "magnetic_order": "none"}, "notes_on_the_results": {"notes": ["Without the coupling, neither edge is a threefold level that lies clear of the other bands, so no split-off energy is given."]}, "run_times": {"this_property": ["r²SCAN+SOC single point with band energies (24 atoms, 36 k-points, with a search for the band edges over many further k-points): 19 s on 16 vCPUs (AMD EPYC)."]}}